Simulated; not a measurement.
{"formula": "AgMg(SeO3)2", "space_group": "C2/m", "property": "band gap and magnetic moments under pressure", "method": {"name": "r²SCAN, from cells of slightly less and more volume with the shape and atoms relaxed, at 0 K", "program": "dft", "known_error": "In our tests of r²SCAN on nine mostly stiff crystals without moments, the gap's dE/d ln V was on average 1.0 eV from the measured one and its dE/dP 7 meV per GPa, though a soft crystal's error per GPa can be many times that, and those tests say nothing of a magnet's slopes."}, "notes": ["The remaining notes are on the crystal's structure and ground state.", "r²SCAN can choose the wrong magnetic order, or give one to a crystal that really has none."], "caution": "Some of these results are doubtful; see the notes after them.", "values": {"gap_slope_with_pressure_meV_per_GPa": 9.5, "gap_slope_with_log_volume_eV": -0.39, "least_direct_gap_slope_with_log_volume_eV": -0.37, "log_moment_slope_with_log_volume": -0.1, "hydrostatic_bulk_modulus_GPa": 41.0}, "structure": {"cell": {"a": 8.291, "b": 5.443, "c": 6.5, "beta": 94.23}, "sites": [["Ag", "2a", 0, 0, 0], ["Mg", "2c", 0, 0, 0.5], ["Se", "4i", 0.3502, 0, 0.7728], ["O", "4i", 0.2437, 0, 0.5504], ["O", "8j", 0.0161, 0.2568, 0.2512]], "relaxed_in": "r²SCAN", "starting_structure": "a calculated one from the Open Quantum Materials Database"}, "ground_state": {"method": "r²SCAN", "program": "dft", "energy_above_hull_meV_per_atom": 83, "band_gap_eV": 0.83, "magnetic_order": "antiferromagnetic"}, "notes_on_the_results": {"notes": ["With 2% less and more volume (steps of 0.02 in ln V), and the shape and atoms relaxed, in the same magnetic order, the pressure changes by +0.84 and −0.79 GPa, which is a bulk modulus of 41.0 GPa. Each 1% of volume changes a by 0.84%, b by 0.01% and c by 0.15%, and the angles too.", "The r²SCAN gap changes by +8 meV when squeezed and by −8 meV when stretched, so dE/d ln V is −0.39 eV and dE/dP is 9.5 meV per GPa.", "The least direct gap changes by +7 meV when squeezed and by −7 meV when stretched, so its dE/d ln V is −0.37 eV and its dE/dP is 9.0 meV per GPa.", "The integral of the spin density's size, which is 0.10 μB per atom, changes by +0.23% when squeezed and by −0.17% when stretched, so d ln m/d ln V is −0.10.", "A slope of under 1 eV in the volume is within the method's error, so even its sign is unsure.", "The remaining notes are on the crystal's structure and ground state.", "Without a U, the gap in r²SCAN of a compound with moments on an open d shell can be several times too narrow."]}, "run_times": {"this_property": ["r²SCAN relaxation in a fixed cell, 11 runs (20 atoms, 140 k-points, spin-polarised): from 29 s (2 steps) to 64 s (5 steps) on 16 vCPUs, summing to 8.0 min.", "r²SCAN single point with band energies, 3 runs (20 atoms, 140 k-points, bands at 85 k-points, spin-polarised): 28 to 35 s each on 16 vCPUs (AMD EPYC), summing to 93 s.", "Together these used 2.5 vCPU-hours."]}}